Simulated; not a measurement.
{"formula": "Ca2NiIr", "space_group": "R3m", "property": "magnetocrystalline anisotropy and orbital moments", "method": {"name": "r²SCAN with spin–orbit coupling, in the projected form, by second variation, summed by tetrahedra", "program": "dft", "known_error": "On 20 ferromagnetic metals in our tests, given their measured structures and orders, it had the measured easy direction for 16 and the anisotropy constant within a factor of two for 10, but another order can reverse its sign. r²SCAN has no unique form for spins that can tilt. On 60 random magnets with small cells, in the DFT code but with smearing, older PAW data and coarser k-meshes, the spin–orbit part in its multicollinear form, which we trust less, differed from the projected form's by a median of 21%, and had the other sign for 6. In the projected form, second variation came within 10% of self-consistent runs for 56 of the 58 of those that had both."}, "notes": ["With so heavy an element, second variation can be a third off a self-consistent result.", "The anisotropy is for 0 K, and includes the dipolar energy. We haven't tested the orbital moments against measurements."], "caution": "The crystal's structure or ground state is in some doubt; see the notes after the results.", "values": {"anisotropy_constant_MJ_per_m3": -1.47, "anisotropy_energy_meV_per_magnetic_atom": -0.48, "easy_plane_at_right_angles_to": "c", "direction_is_clear_of_the_k_point_error": true, "orbital_moments_μB": {"spins along c": {"Ni": -0.006, "Ir": 0.043}, "spins along a": {"Ni": -0.001, "Ir": 0.079}}}, "structure": {"cell": {"a": 4.081, "c": 22.028}, "sites": [["Ca", "3a", 0, 0, 0], ["Ca", "3a", 0, 0, 0.1667], ["Ni", "3a", 0, 0, 0.4165], ["Ir", "3a", 0, 0, 0.7502]], "relaxed_in": "r²SCAN+rVV10", "starting_structure": "a calculated one from the Alexandria database"}, "ground_state": {"method": "r²SCAN+rVV10", "program": "dft", "energy_above_hull_meV_per_atom": 96, "magnetic_order": "antiferromagnetic", "kind_of_order_is_decided_in_this_method": false}, "notes_on_the_results": {"notes": ["In the calculated order, spins are parallel out to 7.07 Å, and opposed in all of the Ir–Ni pairs at 7.35 Å and in all at 7.70 Å. The real crystal's pattern can be another.", "Spin–orbit coupling is added to the collinear state by second variation. In r²SCAN the spin moments within atomic spheres are Ni ±0.25, Ir ±0.13 μB. The magnetic atoms are taken to be those of Ni and Ir.", "The spins lie in the plane at right angles to c. Along c they cost 0.48 meV per magnetic atom more, so K = −1.47 MJ/m³, to within about 0.11 from the k-points and how they are summed.", "In meV per magnetic atom, the energy along a less that along c is made of −0.41 from spin–orbit coupling in second variation with smearing, −0.08 from removing the smearing and +0.00 from the dipolar fields between the atoms (without a sample's shape). Half the change in each element's spin–orbit energy is Ca +0.00, Ni +0.09, Ir −0.36. That splits what two elements cause together equally between them, and would add up to the first part if second order were exact.", "Orbital moments are means over a site's atoms, projected on orthogonalised (Löwdin) atomic orbitals, in second variation, and positive where parallel to the atom's spin.", "The dipolar part is summed over the spin density of the run without spin–orbit coupling. It leaves out each atom's field on itself, taking an atom to be all the points that lie nearest to it.", "In its projected form, r²SCAN sees the spin density only along the direction that is being tested, so a tilt of the spins away from that direction has no exchange field.", "The finest k-mesh has 5,292 points. The directions' energies are summed on it by tetrahedra, which have no smearing but converge more slowly with the k-mesh. The density, the spin and orbital moments and the elements' shares have a Gaussian smearing of 0.1 eV. The PAW data and the cutoff, of 627 eV, are the defaults of the DFT code.", "The remaining notes are on the crystal's structure and ground state.", "The magnetic order is undecided, since the lowest states are too close to rank with confidence. DFT often gives a metal weak moments that the real one lacks, so this one's may not be real."]}, "run_times": {"this_property": ["r²SCAN single point (8 atoms, 196 k-points, spin-polarised): 81 s on 4 vCPUs (Intel Xeon).", "NumPy and SciPy, dipolar sum over the spin density: 6 s on 4 vCPUs (Intel Xeon).", "r²SCAN single point with force-theorem magnetic anisotropy, continued from the converged state, 3 runs (8 atoms, 196 k-points, spin-polarised): from 1.9 min to 20 min (5,292-point k-mesh for the non-self-consistent bands) on 4 vCPUs (Intel Xeon), summing to 30 min.", "Together these used 2.1 vCPU-hours."]}}